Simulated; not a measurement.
{"defect": "La in place of Zr", "place": "8.0 Å from the electrode's outer plane at interface 1, in the orthorhombic Hf₀.₅Zr₀.₅O₂", "stack": "orthorhombic Hf₀.₅Zr₀.₅O₂ between W(001) electrodes with 6.0 more O per nm²", "series": ["La in place of the oxide's cation, in a stack of orthorhombic Hf₀.₅Zr₀.₅O₂ between W(001) electrodes with 6.0 more O per nm², by its depth", "Impurities in place of the oxide's cation in the middle of the oxide, in a stack of orthorhombic Hf₀.₅Zr₀.₅O₂ between W(001) electrodes with 6.0 more O per nm², by the element", "La in place of the oxide's cation in the middle of the oxide, for orthorhombic Hf₀.₅Zr₀.₅O₂ between electrodes, by the electrode"], "model": "The clean cell has 274 atoms and an area of 133 Å², with sides of 11.4 and 11.7 Å. It repeats the electrode and the oxide with no vacuum, so it's a shorted capacitor with two interfaces, whose outer planes of metal are 18.6 Å apart. The electrode is 6 atomic planes of bcc W(001). It's strained by +3.0% and −1.2% in the plane, to fit the oxide, which has r²SCAN's lattice. The oxide has 8 O atoms beyond its formula for each interface. Its interior is polarised across the layers, from interface 2 towards interface 1, and its planes of Hf and Zr alternate. From interface 1 to 2, its planes of 10 cations have 18, 20, 20, 20, 20, 20 and 18 O atoms before, between and after them. The learned potential PET-MAD annealed its faces from 2200 K, with springs that kept the electrode whole and the layers from mixing. r²SCAN took the lowest of 3 such stacks, tried 14 local disturbances on it (none of the last round lowered it by over 0.06 eV), and relaxed its atoms and period. It is one model, and a real interface has many structures. ", "method": "Plane-wave PAW DFT, with waves that fade out about a cutoff of 510 eV and end at 561, a shifted 2×2×1 k-mesh and 0.2 eV of Gaussian smearing, extrapolated to none. The meta-GGA r²SCAN and the screened hybrid HSE06 each relaxed all the atoms, and the meta-GGA LAK is a single point on r²SCAN's structures. Each functional's last run had a search for lower electronic states, and a free spin unless a note says otherwise. A hybrid gives the oxide the widest gap of these, and is the least suited to the metal. The learned potential PET-MAD relaxed 14 starts at this site. r²SCAN relaxed 2 of the resulting forms, and then the lowest with its ions moved as for a higher and a lower charge. HSE06 began from r²SCAN's lowest, from any near rival of another charge, and with those moves if a level lay near the Fermi level. Before r²SCAN's lowest form was chosen, another learned potential relaxed 64 distortions of the best so far, which gave no new form to try. The lattice is the clean stack's. Every formation energy includes r²SCAN's step to a 4×4×1 mesh, which is −0.00 eV. The oxide's band edges are its bulk's in the same functional, lined up by the potential at its inner atoms. The cell is neutral, so any charge on the defect comes from the electrodes, whose Fermi level sets it. Every value is for this cell's 7.5 × 10¹³ defects per cm², with no correction to a lone defect. Inside the oxide that density favours smaller charges, lowers a positive defect's levels and raises a negative one's. No value has vibrations or temperature.", "known_errors": "Against 10 measured barriers for electrons, in stacks with stoichiometric interfaces, HSE06 was 1.34 eV off on average (42% of their size), mostly too low. That failed our check, as it did no better between like cases than predicting no change. Against 8 measured barriers for electrons, in stacks with oxidised interfaces, HSE06 was 0.80 eV off on average (25% of their size), mostly too low. That failed our check, as it did no better between like cases than predicting no change. A defect's shift of the barrier had the measured sign in 9 of 9 cases in HSE06, as a median over sites, though 7 of those medians were under 0.1 eV. No formation energy or size of a shift was checked. Where this model's barriers differ from a real gate's, a defect inside the oxide can take another charge there, and its energy differs by about its charge times that. In r²SCAN, doubling the cell's area (at one k-point) lowered the formation energies of charged defects inside the oxide by 0.07 to 0.21 eV in HfO₂ (four cases, averaging 3.5% of their mean size) and by 0.4 to 0.5 eV in SiO₂ (three, 23%). It moved two in amorphous Al₂O₃ by −0.1 and +0.7 eV, the second of which had rebuilt the small cell's glass, and two at an interface by up to 0.06 eV. A harder search, from other random starts, agreed within 0.02 eV in 22 of 23 sampled cases, and lowered one O vacancy in a glass by 1.4 eV (23%). Both used only PET-MAD. Further starts from another learned potential lowered 5 of 50 cases by over 0.1 eV, by a median of 0.4 eV (19%) and up to 4.8, and the method says whether this case had those. No search annealed, so a lower form can still be missed, above all in a glass.", "conventions": "A formation energy exchanges atoms with double hcp La and hcp Zr. A solid element has its r²SCAN structure and no spin, and a hybrid's energy for a metal is a doubtful zero. Edges and peaks count from the Fermi level, and the near atoms' places from the defect, with z rising through the oxide from interface 1 to 2. The barrier runs from the Fermi level to the oxide's conduction edge, and HSE06's is for its own relaxed stack. The bands' shift fades towards a far electrode because the two are shorted. A peak is one in the density of Kohn–Sham states on the oxide's atoms near the defect, between −5 and +2.8 eV, and isn't a charge transition level. An orbital of both spins that lay wholly on those atoms would count as two states. The defect's charge state counts from the clean site, and is inferred from the count of electrons, the spin and the electrode's gain of Bader electrons, where those agree. Other charge states are given if they were found within 0.7 eV in r²SCAN, or 0.35 in HSE06. The electrode's gain is a tenth to four fifths of the charge, since the oxide's polarisation offsets part of it, and its outer layer can take part.", "the_site_in_the_clean_stack_in_r²SCAN": [{"atom": "Zr155", "bonds_angstrom": ["O 2.04", "O 2.10", "O 2.12", "O 2.15", "O 2.17", "O 2.24", "O 2.33"], "bader_charge": 2.69}], "formation_energy_eV": {"HSE06": 0.84, "LAK": 1.14, "r²SCAN": 0.82}, "inferred_charge_state": {"HSE06": "−1", "LAK": "−1", "r²SCAN": "−1"}, "electron_barrier_of_the_clean_interface_eV": {"HSE06": 1.66, "LAK": 1.27, "r²SCAN": 1.24}, "agreement_of_the_functionals": {"formation_energy": "the same sign in all, with a spread of 0.32 eV, or 34% of its mean size"}, "relaxed_structure": {"HSE06": {"bonds_angstrom": {"La275": {"O143": 2.24, "O163": 2.29, "O175": 2.35, "O145": 2.4, "O168": 2.45, "O138": 2.46, "O134": 2.47, "O174": 2.81}}, "largest_move_of_a_host_atom_angstrom": {"within 5 Å": 0.3, "beyond": 0.15}, "near_atoms_angstrom": {"La275": [0.0, 0.0, 0.0], "O143": [-2.02, 0.14, -0.97], "O163": [0.5, -1.8, 1.32], "O175": [-0.48, 1.17, 1.98], "O145": [-0.03, 2.2, -0.95], "O168": [2.0, 0.61, 1.27], "O138": [1.93, 0.39, -1.47], "O134": [0.37, -2.0, -1.41], "O174": [-2.15, -0.95, 1.55], "Hf126": [1.18, 2.07, -2.57], "Hf188": [2.14, -1.3, 2.48], "Hf186": [1.25, 2.15, 2.53], "Hf184": [-2.42, 1.03, 2.46], "Zr158": [1.09, -3.43, -0.03], "Hf128": [2.04, -1.36, -2.67], "O144": [-2.4, -2.58, -0.93], "Zr154": [-3.51, -1.02, -0.16]}}, "r²SCAN": {"bonds_angstrom": {"La275": {"O143": 2.24, "O163": 2.29, "O175": 2.37, "O145": 2.39, "O168": 2.45, "O134": 2.47, "O138": 2.47, "O174": 2.82}}, "largest_move_of_a_host_atom_angstrom": {"within 5 Å": 0.3, "beyond": 0.07}}}, "electrons": {"HSE06": {"oxide_edges_nearest_the_defect_in_the_clean_stack_eV": {"valence": -3.76, "conduction": 1.81}, "those_edges_as_the_layer_of_defects_shifts_them_eV": {"valence": -3.58, "conduction": 1.99}, "peaks_that_it_adds_in_that_gap": "none found", "bader_electrons_gained_by_the_electrode": -0.43, "bader_charges": {"La275": 2.19, "O143": -1.34, "O163": -1.38, "O175": -1.36, "O145": -1.35, "O168": -1.38, "O138": -1.4}, "their_changes_from_the_clean_stack": {"O143": 0.02, "O163": 0.01, "O175": 0.01, "O145": 0.01, "O168": 0.01, "O138": -0.01}, "spin_on_the_near_atoms_muB": 0.0, "shift_of_the_oxide's_bands_eV_by_distance_from_that_interface": {"4 Å": 0.06, "7 Å": 0.18, "10 Å": 0.17, "12 Å": 0.12, "15 Å": 0.09}}, "LAK": {"oxide_edges_nearest_the_defect_in_the_clean_stack_eV": {"valence": -3.11, "conduction": 1.46}, "those_edges_as_the_layer_of_defects_shifts_them_eV": {"valence": -2.91, "conduction": 1.66}, "peaks_that_it_adds_in_that_gap": "none found", "bader_electrons_gained_by_the_electrode": -0.42, "bader_charges": {"La275": 2.18, "O143": -1.34, "O163": -1.38, "O175": -1.36, "O145": -1.35, "O168": -1.38, "O134": -1.38}, "their_changes_from_the_clean_stack": {"O143": 0.02, "O163": 0.01, "O175": 0.01, "O145": 0.02, "O168": 0.01, "O134": 0.01}, "spin_on_the_near_atoms_muB": 0.0, "shift_of_the_oxide's_bands_eV_by_distance_from_that_interface": {"4 Å": 0.1, "7 Å": 0.2, "10 Å": 0.2, "12 Å": 0.15, "15 Å": 0.11}}, "r²SCAN": {"oxide_edges_nearest_the_defect_in_the_clean_stack_eV": {"valence": -3.02, "conduction": 1.43}, "those_edges_as_the_layer_of_defects_shifts_them_eV": {"valence": -2.83, "conduction": 1.62}, "peaks_that_it_adds_in_that_gap": "none found", "bader_electrons_gained_by_the_electrode": -0.4, "bader_charges": {"La275": 2.15, "O143": -1.32, "O163": -1.36, "O175": -1.34, "O145": -1.33, "O168": -1.35, "O134": -1.35}, "their_changes_from_the_clean_stack": {"O143": 0.02, "O163": 0.01, "O175": 0.01, "O145": 0.02, "O168": 0.01, "O134": 0.01}, "spin_on_the_near_atoms_muB": 0.0, "shift_of_the_oxide's_bands_eV_by_distance_from_that_interface": {"4 Å": 0.09, "7 Å": 0.19, "10 Å": 0.19, "12 Å": 0.14, "15 Å": 0.1}}}, "run_times": ["search of the defect's forms with the learned potential PET-MAD (274 atoms): 174 s on 16 vCPUs (Intel Xeon).", "relaxation with r²SCAN, 5 runs (274 atoms): 97 to 1,339 s each on 32 vCPUs (AMD EPYC, Intel Xeon).", "single point with r²SCAN, 4 runs (274 atoms): 329 to 1,220 s each on 32 vCPUs (AMD EPYC).", "relaxations with a learned potential, and not DFT (274 atoms): 10 s on one shared H100.", "single point with HSE06, 2 runs (274 atoms): 232 to 322 s each on one H200.", "relaxation with HSE06, 2 runs (274 atoms): 59 to 96 s each on one H100.", "single point with HSE06 (274 atoms): 277 s on one H100.", "single point with LAK, 2 runs (274 atoms): 2,225 to 4,591 s each on 32 vCPUs (AMD EPYC)."]}